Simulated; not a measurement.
{"formula": "C15H17ClN2", "space_group": "P-1", "property": "electric field gradients and quadrupole couplings", "method": {"name": "r²SCAN+rVV10", "program": "dft", "known_error": "In our tests on 74 crystals, 83 quadrupole couplings of various elements lay typically 10% from the measured ones, and within 25% four times in five, though small ones can be far off."}, "notes": ["The gradients are for atoms at rest. Vzz is the tensor's principal value of largest size. A coupling is the size of eQVzz/h, for the isotope's tabulated quadrupole moment Q (Stone, IAEA, INDC(NDS)-0833, 2021). A site's number counts its element's sites in the structure's order.", "Our tests had no ²H, and no ¹⁴N in a molecule. Where water or a CH₃, NH₃ or NH₄ group turns, a measured coupling is an average, and can be far smaller.", "The remaining notes are on the crystal's structure and ground state.", "In a crystal of molecules, the gap in r²SCAN+rVV10 was typically 35 to 45% narrower than by G₀W₀ in our tests."], "caution": "Some of these results are doubtful; see the notes after them.", "values": {"sites": {"C1": {"Vzz_1e21_V_per_m2": 4.59, "asymmetry": 0.14}, "C2": {"Vzz_1e21_V_per_m2": -2.79, "asymmetry": 0.69}, "C3": {"Vzz_1e21_V_per_m2": -0.57, "asymmetry": 0.85}, "C4": {"Vzz_1e21_V_per_m2": 1.97, "asymmetry": 0.22}, "C5": {"Vzz_1e21_V_per_m2": 1.88, "asymmetry": 0.68}, "C6": {"Vzz_1e21_V_per_m2": 0.9, "asymmetry": 0.43}, "C7": {"Vzz_1e21_V_per_m2": 1.89, "asymmetry": 0.7}, "C8": {"Vzz_1e21_V_per_m2": -0.9, "asymmetry": 0.8}, "C9": {"Vzz_1e21_V_per_m2": 2.76, "asymmetry": 0.23}, "C10": {"Vzz_1e21_V_per_m2": 2.77, "asymmetry": 0.11}, "C11": {"Vzz_1e21_V_per_m2": -3.96, "asymmetry": 0.06}, "C12": {"Vzz_1e21_V_per_m2": 2.84, "asymmetry": 0.08}, "C13": {"Vzz_1e21_V_per_m2": 1.95, "asymmetry": 0.37}, "C14": {"Vzz_1e21_V_per_m2": 1.19, "asymmetry": 0.63}, "C15": {"Vzz_1e21_V_per_m2": 2.26, "asymmetry": 0.1}, "H1": {"Vzz_1e21_V_per_m2": 2.84, "asymmetry": 0.08, "isotope": "2H", "quadrupole_coupling_size_MHz": 0.196, "highest_NQR_line_MHz": 0.151}, "H2": {"Vzz_1e21_V_per_m2": 2.67, "asymmetry": 0.03, "isotope": "2H", "quadrupole_coupling_size_MHz": 0.185, "highest_NQR_line_MHz": 0.14}, "H3": {"Vzz_1e21_V_per_m2": 2.8, "asymmetry": 0.04, "isotope": "2H", "quadrupole_coupling_size_MHz": 0.193, "highest_NQR_line_MHz": 0.147}, "H4": {"Vzz_1e21_V_per_m2": 2.7, "asymmetry": 0.02, "isotope": "2H", "quadrupole_coupling_size_MHz": 0.187, "highest_NQR_line_MHz": 0.141}, "H5": {"Vzz_1e21_V_per_m2": 2.46, "asymmetry": 0.04, "isotope": "2H", "quadrupole_coupling_size_MHz": 0.17, "highest_NQR_line_MHz": 0.129}, "H6": {"Vzz_1e21_V_per_m2": 2.76, "asymmetry": 0.03, "isotope": "2H", "quadrupole_coupling_size_MHz": 0.191, "highest_NQR_line_MHz": 0.144}, "H7": {"Vzz_1e21_V_per_m2": 2.74, "asymmetry": 0.03, "isotope": "2H", "quadrupole_coupling_size_MHz": 0.189, "highest_NQR_line_MHz": 0.143}, "H8": {"Vzz_1e21_V_per_m2": 2.82, "asymmetry": 0.03, "isotope": "2H", "quadrupole_coupling_size_MHz": 0.195, "highest_NQR_line_MHz": 0.148}, "H9": {"Vzz_1e21_V_per_m2": 2.6, "asymmetry": 0.08, "isotope": "2H", "quadrupole_coupling_size_MHz": 0.179, "highest_NQR_line_MHz": 0.138}, "H10": {"Vzz_1e21_V_per_m2": 2.89, "asymmetry": 0.07, "isotope": "2H", "quadrupole_coupling_size_MHz": 0.2, "highest_NQR_line_MHz": 0.153}, "H11": {"Vzz_1e21_V_per_m2": 2.74, "asymmetry": 0.07, "isotope": "2H", "quadrupole_coupling_size_MHz": 0.189, "highest_NQR_line_MHz": 0.145}, "H12": {"Vzz_1e21_V_per_m2": 2.68, "asymmetry": 0.03, "isotope": "2H", "quadrupole_coupling_size_MHz": 0.185, "highest_NQR_line_MHz": 0.14}, "H13": {"Vzz_1e21_V_per_m2": 2.87, "asymmetry": 0.06, "isotope": "2H", "quadrupole_coupling_size_MHz": 0.199, "highest_NQR_line_MHz": 0.152}, "H14": {"Vzz_1e21_V_per_m2": 2.78, "asymmetry": 0.09, "isotope": "2H", "quadrupole_coupling_size_MHz": 0.192, "highest_NQR_line_MHz": 0.149}, "H15": {"Vzz_1e21_V_per_m2": 2.59, "asymmetry": 0.02, "isotope": "2H", "quadrupole_coupling_size_MHz": 0.179, "highest_NQR_line_MHz": 0.135}, "H16": {"Vzz_1e21_V_per_m2": 2.74, "asymmetry": 0.03, "isotope": "2H", "quadrupole_coupling_size_MHz": 0.189, "highest_NQR_line_MHz": 0.144}, "H17": {"Vzz_1e21_V_per_m2": 2.93, "asymmetry": 0.09, "isotope": "2H", "quadrupole_coupling_size_MHz": 0.202, "highest_NQR_line_MHz": 0.156}, "N1": {"Vzz_1e21_V_per_m2": -10.5, "asymmetry": 0.07, "isotope": "14N", "quadrupole_coupling_size_MHz": 5.19, "highest_NQR_line_MHz": 3.99}, "N2": {"Vzz_1e21_V_per_m2": -7.99, "asymmetry": 0.06, "isotope": "14N", "quadrupole_coupling_size_MHz": 3.95, "highest_NQR_line_MHz": 3.02}, "Cl": {"Vzz_1e21_V_per_m2": 34.0, "asymmetry": 0.03, "Vzz_axis": "towards a neighbouring C", "isotope": "35Cl", "quadrupole_coupling_size_MHz": 67.2, "highest_NQR_line_MHz": 33.6}}}, "structure": {"cell": {"a": 7.403, "b": 8.881, "c": 9.925, "alpha": 94.34, "beta": 97.01, "gamma": 104.07}, "sites": [["C", "2i", 0.005, 0.2191, 0.0828], ["C", "2i", -0.003, 0.0474, 0.716], ["C", "2i", 0.0341, 0.8001, 0.7692], ["C", "2i", 0.0488, 0.2041, 0.6942], ["C", "2i", 0.1326, 0.969, 0.7606], ["C", "2i", 0.1356, 0.6834, 0.715], ["C", "2i", 0.1551, 0.2107, 0.3245], ["C", "2i", 0.1566, 0.364, 0.0696], ["C", "2i", 0.2397, 0.2812, 0.7213], ["C", "2i", 0.3225, 0.0155, 0.4029], ["C", "2i", 0.3231, 0.4867, 0.3683], ["C", "2i", 0.3205, 0.0479, 0.7908], ["C", "2i", 0.3271, 0.3373, 0.2989], ["C", "2i", 0.3413, 0.3484, 0.1465], ["C", "2i", 0.3742, 0.2059, 0.7706], ["H", "2i", 0.0549, 0.7359, 0.3439], ["H", "2i", 0.0466, 0.1169, 0.0421], ["H", "2i", 0.059, 0.5631, 0.7214], ["H", "2i", 0.121, 0.4695, 0.11], ["H", "2i", 0.1318, 0.234, 0.4308], ["H", "2i", 0.1518, 0.6964, 0.6084], ["H", "2i", 0.1691, 0.3732, 0.9621], ["H", "2i", 0.2752, 0.7028, 0.7739], ["H", "2i", 0.2815, 0.016, 0.5058], ["H", "2i", 0.2833, 0.4024, 0.7016], ["H", "2i", 0.3409, 0.9007, 0.3712], ["H", "2i", 0.3738, 0.2418, 0.105], ["H", "2i", 0.426, 0.9885, 0.8269], ["H", "2i", 0.458, 0.0998, 0.4076], ["H", "2i", 0.4539, 0.3112, 0.3504], ["H", "2i", 0.4578, 0.4465, 0.1341], ["H", "2i", 0.5215, 0.2681, 0.7892], ["N", "2i", 0.1829, 0.0531, 0.3048], ["N", "2i", 0.3215, 0.6053, 0.4239], ["Cl", "2i", 0.2119, 0.7854, 0.0264]], "relaxed_in": "r²SCAN+rVV10", "starting_structure": "a measured one from the Crystallography Open Database"}, "ground_state": {"method": "r²SCAN+rVV10", "program": "dft", "energy_above_hull_meV_per_atom": 191, "magnetic_order": "none"}, "notes_on_the_results": {"notes": ["By Löwdin's projections, Cl's p orbital along the axis of Vzz holds 1.31 electrons, and the two across it 1.96 each on average. These counts move charge from anions to cations, so they compare only between sites with like neighbours, and to about 0.03 electron. In our tests such counts followed large changes of a gradient, but not always those of about 10%.", "Where the asymmetry is near 1, Vzz's sign and axis say little.", "The remaining notes are on the crystal's structure and ground state.", "Its volume ends 5% smaller than in the measured structure from which it began. The calculation leaves out thermal and zero-point expansion."]}, "run_times": {"this_property": ["r²SCAN+rVV10 single point with electric field gradients (70 atoms, 72 k-points): 46 s on 16 vCPUs (Intel Xeon).", "r²SCAN+rVV10 single point (70 atoms, 72 k-points): 32 s on 16 vCPUs (AMD EPYC).", "Together these used 21 vCPU-minutes."]}}